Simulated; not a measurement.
{"formula": "Sr2H3Cl", "space_group": "P-3m1", "property": "relaxed structure and formation energy", "method": {"name": "r²SCAN", "program": "dft", "known_error": "On compounds other than oxides and halides in our tests, it missed measured formation enthalpies by 0.06 eV per atom and volumes by 1.6% on average. Its competing phases and elements may have used any of our builds. Put on one zero, their energies agreed within 0.13 meV per atom in nine of ten, but about one magnetic run in fifty ended in another state."}, "notes": ["A learned potential took the relaxation's first steps, and DFT finished it. No distortion of lower symmetry was looked for, except any that an order of spins or orbitals brings, so the crystal may be unstable against one.", "The hull is built from a list of measured and predicted phases of these elements, in the same method. Most of those were relaxed by a learned potential and then loosely by DFT, which in a few left the potential's cell as it was.", "The formation energy leaves out zero-point energy, which matters with so much hydrogen.", "A label such as H1 counts that element's sites, in the structure's order.", "The formation energy is relative to fcc Sr (ferromagnetic in r²SCAN, unlike the real metal; the moments lower that metal by about 8 meV per Sr atom), H₂ molecules and Cl₂ molecules.", "Our list of phases has no other structure of this formula, so none was compared.", "The gap in r²SCAN is typically 20 to 30% too narrow, by our tests."], "structure": {"cell": {"a": 4.123, "c": 6.909}, "sites": [["Sr", "2d", "1/3", "2/3", 0.2011], ["H", "1a", 0, 0, 0], ["H", "2d", "1/3", "2/3", 0.8406], ["Cl", "1b", 0, 0, 0.5]], "relaxed_in": "r²SCAN", "before_relaxation": {"source": "a calculated one, made by putting other elements into a structure from the Materials Project or the Crystallography Open Database and relaxing it with the learned potential PET-OMat", "space_group": "P-3m1", "cell": {"a": 4.13, "c": 7.011}, "sites": [["Sr", "2d", "1/3", "2/3", 0.2001], ["H", "1a", 0, 0, 0], ["H", "2d", "1/3", "2/3", 0.8473], ["Cl", "1b", 0, 0, 0.5]]}}, "values": {"formation_energy_eV_per_atom": -1.23, "energy_above_hull_meV_per_atom": 17, "cohesive_energy_eV_per_atom": 3.21, "band_gap_eV": 2.53, "gap_is_direct": false, "least_direct_gap_eV": 2.62, "density_g_per_cm3": 3.49, "volume_Å3_per_atom": 16.95, "magnetic_order": "none", "dimensions_of_bonding": 3, "is_polar": false, "nearest_neighbours_Å": {"Sr–H": 2.4, "H–H": 2.62, "Sr–Cl": 3.15}, "neighbours": {"Sr": "7 H (3 at 2.40, 1 at 2.49 and 3 at 2.76 Å) and 3 Cl at 3.15 Å", "H1": "6 H at 2.62 Å and 6 Sr at 2.76 Å", "H2": "4 Sr (3 at 2.40 and 1 at 2.49 Å)", "Cl": "6 Sr at 3.15 Å"}, "shortest_distances_of_other_pairs_Å": {"Sr–Sr": 3.66}, "lowest_mixture_of_other_formulas": [{"formula": "Sr7H12Cl2", "space_group": "P-6", "share_of_atoms": 0.7, "formation_energy_eV_per_atom": -1.0, "structure_is_from": "the Materials Project"}, {"formula": "SrHCl", "space_group": "P4/nmm", "share_of_atoms": 0.3, "formation_energy_eV_per_atom": -1.821, "structure_is_from": "the Materials Project"}], "energy_above_that_mixture_meV_per_atom": 17}, "notes_on_the_results": {"notes": ["Through its 7 H and 3 Cl, Sr shares faces with 9 Sr, edges with 3 Sr, and corners with 6 Sr.", "The relaxed crystal is itself among the listed phases, one built by analogy.", "No moments survive from a start with parallel spins.", "The band gap is indirect, from A to L. The least direct gap lies at A."]}, "run_times": {"relaxation_and_ground_state": ["The learned potential PET-MAD, first guess at the structure, which DFT may not use (6 atoms): 9 s on 4 vCPUs (Intel Xeon).", "r²SCAN single point (6 atoms, 144 k-points, spin-polarised): 5 s on 4 vCPUs (Intel Xeon).", "r²SCAN relaxation, 2 runs (6 atoms): 6 s (450 k-points, 4 steps) and 10 s (144 k-points, 5 steps) on 4 vCPUs (Intel Xeon).", "r²SCAN single point with band energies, 2 runs (6 atoms, 144 k-points): 4 s (bands at 11 k-points) and 6 s (bands at 83 k-points) on 4 vCPUs (Intel Xeon).", "Together these used 2.7 vCPU-minutes."]}}